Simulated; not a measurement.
{"formula": "K2NaIrO6", "space_group": "Fm-3m", "property": "refractive index and optical absorption", "method": {"name": "r²SCAN by independent particles, moved to HSE06's gap, without excitons, local fields, phonons or spin–orbit coupling", "program": "dft", "known_error": "In our tests on 54 crystals with direct gaps over 1.2 eV, it missed the refractive index measured below the gap by 3% on average, while Abbe numbers were about a quarter too high, and absorption near the edge was often only half the measured."}, "notes": ["The onsets share the error of HSE06's gap. We have no test on such crystals, and in our tests on nine compounds of Pd, Pt or Ir without moments, none an oxide, fluoride or chloride, HSE06 missed the measured gap by 0.3 eV on average, either way."], "caution": "Some of these results are doubtful; see the notes after them.", "structure": {"cell": {"a": 8.277}, "sites": [["K", "8c", 0.25, 0.25, 0.25], ["Na", "4a", 0, 0, 0], ["Ir", "4b", 0.5, 0.5, 0.5], ["O", "24e", 0.2783, 0, 0]], "relaxed_in": "r²SCAN", "starting_structure": "a calculated one from the Alexandria database"}, "values": {"refractive_index_at_long_wavelengths": 2.68, "electronic_permittivity": 7.19, "refractive_index_at_589_nm": 4.02, "abbe_number": null, "onset_of_direct_absorption_at_1_per_μm_eV": 1.57, "onset_above_band_gap_eV": 0.33, "onset_of_direct_absorption_at_10_per_μm_eV": 2.2, "direct_absorption_at_589_nm_per_μm": 1.4, "efficiency_of_an_ideal_solar_cell_0.5_μm_thick_by_direct_absorption_percent": 23.1}, "ground_state": {"method": "r²SCAN", "program": "dft", "energy_above_hull_meV_per_atom": 74, "magnetic_order": "none"}, "notes_on_the_results": {"notes": ["Every transition is moved up by 0.79 eV, which makes the least direct gap 1.27 eV, as in HSE06. The band gap in HSE06 is 1.24 eV, and without phonons nothing is absorbed between the two.", "The transition across r²SCAN's least direct gap, at X, is forbidden or nearly so: its Kane energy 2|p|²/m is under 0.01 eV. The first transition at that point whose mean Kane energy is 1 eV or more lies 0.90 eV higher.", "Direct absorption that is under 1 per μm, but can still matter in a thick piece, begins at the least direct gap of 1.27 eV.", "Up to 8 eV, the mean ε₂, smoothed by 0.1 eV, has peaks of 21 at 2.6 eV and 4.2 at 4.3 eV.", "Light of 589 nm lies above the direct gap, so the index there is the real part of a complex one, which we haven't tested and which can change fast with the wavelength. The index rises by 0.3314 from 656 to 486 nm, for an Abbe number of 9.2, which doesn't count, since the crystal absorbs at or near those wavelengths.", "Sunlight (AM1.5G) offers 38.0 mA/cm² above the band gap of 1.24 eV, of which a film 500 nm thick on a mirror, with no reflection at its front, absorbs 26.8. With only the radiative loss of a perfect absorber with that gap, a film's efficiency would be 23.1%. That is as uncertain as the absorption near the edge.", "The shift exceeds the gap that it corrects, so the strength of the absorption near the edge is uncertain. If p, d or f levels of Ir form a band edge, spin–orbit coupling mixes them, which can brighten a weak or forbidden transition, though not one that parity forbids.", "The remaining notes are on the crystal's structure and ground state.", "In r²SCAN, a gap as narrow as this crystal's is often half the real one, or less."]}, "run_times": {"this_property": ["HSE06 single point with band energies (10 atoms, 5×5×5 k-mesh, bands at 3 k-points): 14 s on 16 vCPUs (Intel Xeon).", "r²SCAN single point with independent-particle optics (10 atoms, 6×6×6 k-mesh, 76 bands, k·p interpolation between the k-points): 27 s on 4 vCPUs (Intel Xeon).", "r²SCAN single point with independent-particle optics (10 atoms, 6×6×6 k-mesh, 1 k-point for the optics, 18 empty bands): 11 s on 4 vCPUs (Intel Xeon).", "Together these used 6.3 vCPU-minutes."]}}